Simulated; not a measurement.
{"formula": "Na3OI", "space_group": "Pm-3m", "property": "refractive index and optical absorption", "method": {"name": "r²SCAN by independent particles, moved to HSE06's gap, without excitons, local fields, phonons or spin–orbit coupling", "program": "dft", "known_error": "In our tests on 54 crystals with direct gaps over 1.2 eV, it missed the refractive index measured below the gap by 3% on average, while Abbe numbers were about a quarter too high, and absorption near the edge was often only half the measured."}, "notes": ["The onsets share the error of HSE06's gap. In our tests on 150 semiconductors to which it gave 1 to 4 eV, HSE06 missed the measured gap by 0.3 eV on average, and was up to about 1 eV too narrow in ionic ones.", "The remaining notes are on the crystal's structure and ground state.", "The gap in r²SCAN is typically 20 to 30% too narrow, by our tests."], "caution": "The crystal's structure or ground state is in some doubt; see the notes after the results.", "structure": {"cell": {"a": 4.667}, "sites": [["Na", "3c", 0, 0.5, 0.5], ["O", "1b", 0.5, 0.5, 0.5], ["I", "1a", 0, 0, 0]], "relaxed_in": "r²SCAN", "starting_structure": "a calculated one from the Open Quantum Materials Database"}, "values": {"refractive_index_at_long_wavelengths": 1.81, "electronic_permittivity": 3.28, "refractive_index_at_589_nm": 1.87, "abbe_number": 20, "onset_of_direct_absorption_at_1_per_μm_eV": 3.5, "onset_above_band_gap_eV": 0.02, "onset_of_direct_absorption_at_10_per_μm_eV": 4.95, "direct_absorption_at_589_nm_per_μm": 0, "efficiency_of_an_ideal_solar_cell_0.5_μm_thick_by_direct_absorption_percent": 1.2}, "ground_state": {"method": "r²SCAN", "program": "dft", "energy_above_hull_meV_per_atom": 0, "magnetic_order": "none"}, "notes_on_the_results": {"notes": ["Every transition is moved up by 0.65 eV, which makes the least direct gap 3.48 eV, as in HSE06. That is also its band gap.", "The transition across r²SCAN's least direct gap, at Γ, is allowed: its Kane energy 2|p|²/m is 4.09 eV, as a mean over polarisations. That is summed over the 3 transitions within about 0.03 eV of the lowest.", "Up to 10 eV, the mean ε₂, smoothed by 0.1 eV, has peaks of 3.4 at 5.9 eV and 7.7 at 7.8 eV.", "The remaining notes are on the crystal's structure and ground state.", "Learned potentials relaxed some other structures of this formula and put them higher, and DFT didn't calculate them, so one may still be lower."]}, "run_times": {"this_property": ["HSE06 single point with band energies (5 atoms, 5×5×5 k-mesh, bands at 2 k-points): 6 s on 16 vCPUs (AMD EPYC).", "r²SCAN single point with independent-particle optics (5 atoms, 256 k-points, 46 bands, k·p interpolation between the k-points): 22 s on 4 vCPUs (AMD EPYC).", "r²SCAN single point with independent-particle optics (5 atoms, 256 k-points, 1 k-point for the optics, 10 empty bands): 5 s on 4 vCPUs (AMD EPYC).", "Together these used 3.4 vCPU-minutes."]}}